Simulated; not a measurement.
{"series": "A molecule breaks one of a surface atom's bonds (the etchant: HF; the surface: β-Si₃N₄(0001) with 6.0 NH₂ and 6.0 NH per nm²; the site: 1; the bond: to *NH (a back bond); the atom's end groups: F; the atom's bonds to the solid: 3; the strain, in %: 2)", "what_changes": "the proton's relay", "about": "These values are gathered from the members' own records, and the series may have further members that aren't given here. A pair of members is compared in the methods that have both. The methods disagree on it if two put it in opposite orders, each by more than any stated margin, and it's otherwise too close to tell if one is within that margin. Signs are counted likewise. A percentage is null where the mean size is within the margin. Agreement between methods doesn't show that they're right.", "quantities": [{"quantity": "the adsorption energy, in eV", "methods_and_checks": [{"for": ["H₂O"], "about": "Plane-wave PAW DFT on slabs in VASP 6.6.1, with no zero-point terms. A learned potential proposed the structures, r²SCAN+rVV10 converged them, and any other method is a single point on those. Where 17 saddles from the same search were set against experiments, mostly for small molecules on silicon and metals, r²SCAN+rVV10's energy from the gas was off by 0.38 eV on average (70% of their mean size), and too low in 16. Against seven measured activation energies of eliminations from silanes, halodisilanes and germanes in the gas, r²SCAN+rVV10 with zero-point terms was off by 0.18 eV on average (8%), and missed our mark on the changes between like reactions (0.28 eV off, or about 100% of their mean size). On those molecules ωB97M-V (7%) and CCSD(T) (5%) met our marks. The highest step of one atom's removal didn't predict the measured activation energies of eight whole etches of Si and SiO₂, and missed our mark. Three of those, all by halogens or their atoms, had a stage for which no path to a stable product was found, and the other five were off by 0.8 eV on average (about 80%). These checks, and any counts of repeated searches, are from calculations in our DFT code, another code. The quickest 26 of 28 steps that were searched afresh in both codes had the same sort of outcome, though in one a search found only a part of the path. Their r²SCAN+rVV10 barriers and other energies differed by a mean 0.018 eV (under 2%), and by at most 0.05 eV but for two reaction energies (0.13 and 0.28 eV), whose searches probably found different products. The other 2 weren't compared. RPBE has no dispersion term, so can put a state that dispersion binds, as it does a large adsorbed molecule, far too high. The methods' agreement is therefore also counted without it."}, {"for": ["none"], "about": "Plane-wave PAW DFT on slabs in VASP 6.6.1, with no zero-point terms. A learned potential proposed the structures, r²SCAN+rVV10 converged them, and any other method is a single point on those. Where 17 saddles from the same search were set against experiments, mostly for small molecules on silicon and metals, r²SCAN+rVV10's energy from the gas was off by 0.38 eV on average (70% of their mean size), and too low in 16. Against seven measured activation energies of eliminations from silanes, halodisilanes and germanes in the gas, r²SCAN+rVV10 with zero-point terms was off by 0.18 eV on average (8%), and missed our mark on the changes between like reactions (0.28 eV off, or about 100% of their mean size). On those molecules ωB97M-V (7%) and CCSD(T) (5%) met our marks. The highest step of one atom's removal didn't predict the measured activation energies of eight whole etches of Si and SiO₂, and missed our mark. Three of those, all by halogens or their atoms, had a stage for which no path to a stable product was found, and the other five were off by 0.8 eV on average (about 80%). These checks, and any counts of repeated searches, are from calculations in our DFT code, another code. The quickest 26 of 28 steps that were searched afresh in both codes had the same sort of outcome, though in one a search found only a part of the path. Their r²SCAN+rVV10 barriers and other energies differed by a mean 0.018 eV (under 2%), and by at most 0.05 eV but for two reaction energies (0.13 and 0.28 eV), whose searches probably found different products. The other 2 weren't compared. RPBE has no dispersion term, so can put a state that dispersion binds, as it does a large adsorbed molecule, far too high. The methods' agreement is therefore also counted without it. A value “on a cluster” is a hybrid's on the slab, corrected to the named method on a cluster that is cut from it, and so isn't independent of that hybrid's."}], "members": [{"member": "H₂O", "note": "Its own record lists a doubt. The bond may stay as a dative one, so this is an addition across it.", "r²SCAN+rVV10": -1.27, "HSE06-D3(BJ)": -1.18, "rev-vdW-DF2": -1.16, "RPBE": -0.63}, {"member": "none", "note": "Its own record lists a doubt. The bond may stay as a dative one, so this is an addition across it.", "r²SCAN+rVV10": -0.82, "CCSD(T) on a cluster": -0.72, "HSE06-D3(BJ)": -0.72, "rev-vdW-DF2": -0.76, "RPBE": -0.43, "ωB97M-V on a cluster": -0.74}], "agreement": {"margin": 0.03, "all methods but RPBE and CCSD(T) on a cluster and ωB97M-V on a cluster": {"on_each_member's_sign": {"agree": 2, "disagree": 0}, "on_each_pair's_order": {"agree": 1, "disagree": 0}}, "all methods": {"on_each_member's_sign": {"agree": 2, "disagree": 0}, "on_each_pair's_order": {"agree": 1, "disagree": 0}}, "HSE06-D3(BJ) against r²SCAN+rVV10": {"on_each_member's_sign": {"agree": 2, "disagree": 0}, "on_each_pair's_order": {"agree": 1, "disagree": 0}, "mean_difference": 0.095, "mean_absolute_difference_as_percent_of_the_mean_size": 9.1, "mean_absolute_difference_in_changes_between_members_as_percent_of_their_mean_size": 2.2}, "rev-vdW-DF2 against r²SCAN+rVV10": {"on_each_member's_sign": {"agree": 2, "disagree": 0}, "on_each_pair's_order": {"agree": 1, "disagree": 0}, "mean_difference": 0.085, "mean_absolute_difference_as_percent_of_the_mean_size": 8.1, "mean_absolute_difference_in_changes_between_members_as_percent_of_their_mean_size": 11.1}, "RPBE against r²SCAN+rVV10": {"on_each_member's_sign": {"agree": 2, "disagree": 0}, "on_each_pair's_order": {"agree": 1, "disagree": 0}, "mean_difference": 0.515, "mean_absolute_difference_as_percent_of_the_mean_size": 49.3, "mean_absolute_difference_in_changes_between_members_as_percent_of_their_mean_size": 55.6}}}, {"quantity": "the reaction energy, in eV", "methods_and_checks": [{"for": ["H₂O"], "about": "Plane-wave PAW DFT on slabs in VASP 6.6.1, with no zero-point terms. A learned potential proposed the structures, r²SCAN+rVV10 converged them, and any other method is a single point on those. Where 17 saddles from the same search were set against experiments, mostly for small molecules on silicon and metals, r²SCAN+rVV10's energy from the gas was off by 0.38 eV on average (70% of their mean size), and too low in 16. Against seven measured activation energies of eliminations from silanes, halodisilanes and germanes in the gas, r²SCAN+rVV10 with zero-point terms was off by 0.18 eV on average (8%), and missed our mark on the changes between like reactions (0.28 eV off, or about 100% of their mean size). On those molecules ωB97M-V (7%) and CCSD(T) (5%) met our marks. The highest step of one atom's removal didn't predict the measured activation energies of eight whole etches of Si and SiO₂, and missed our mark. Three of those, all by halogens or their atoms, had a stage for which no path to a stable product was found, and the other five were off by 0.8 eV on average (about 80%). These checks, and any counts of repeated searches, are from calculations in our DFT code, another code. The quickest 26 of 28 steps that were searched afresh in both codes had the same sort of outcome, though in one a search found only a part of the path. Their r²SCAN+rVV10 barriers and other energies differed by a mean 0.018 eV (under 2%), and by at most 0.05 eV but for two reaction energies (0.13 and 0.28 eV), whose searches probably found different products. The other 2 weren't compared. RPBE has no dispersion term, so can put a state that dispersion binds, as it does a large adsorbed molecule, far too high. The methods' agreement is therefore also counted without it. A relay comes back unchanged, so it can't change this energy. Any differences here only show which forms of the surface and the product each case's search found."}, {"for": ["none"], "about": "Plane-wave PAW DFT on slabs in VASP 6.6.1, with no zero-point terms. A learned potential proposed the structures, r²SCAN+rVV10 converged them, and any other method is a single point on those. Where 17 saddles from the same search were set against experiments, mostly for small molecules on silicon and metals, r²SCAN+rVV10's energy from the gas was off by 0.38 eV on average (70% of their mean size), and too low in 16. Against seven measured activation energies of eliminations from silanes, halodisilanes and germanes in the gas, r²SCAN+rVV10 with zero-point terms was off by 0.18 eV on average (8%), and missed our mark on the changes between like reactions (0.28 eV off, or about 100% of their mean size). On those molecules ωB97M-V (7%) and CCSD(T) (5%) met our marks. The highest step of one atom's removal didn't predict the measured activation energies of eight whole etches of Si and SiO₂, and missed our mark. Three of those, all by halogens or their atoms, had a stage for which no path to a stable product was found, and the other five were off by 0.8 eV on average (about 80%). These checks, and any counts of repeated searches, are from calculations in our DFT code, another code. The quickest 26 of 28 steps that were searched afresh in both codes had the same sort of outcome, though in one a search found only a part of the path. Their r²SCAN+rVV10 barriers and other energies differed by a mean 0.018 eV (under 2%), and by at most 0.05 eV but for two reaction energies (0.13 and 0.28 eV), whose searches probably found different products. The other 2 weren't compared. RPBE has no dispersion term, so can put a state that dispersion binds, as it does a large adsorbed molecule, far too high. The methods' agreement is therefore also counted without it. A value “on a cluster” is a hybrid's on the slab, corrected to the named method on a cluster that is cut from it, and so isn't independent of that hybrid's. A relay comes back unchanged, so it can't change this energy. Any differences here only show which forms of the surface and the product each case's search found."}], "members": [{"member": "H₂O", "note": "Its own record lists a doubt. The bond may stay as a dative one, so this is an addition across it.", "r²SCAN+rVV10": -0.02, "HSE06-D3(BJ)": 0.14, "rev-vdW-DF2": 0.07, "RPBE": 0.56}, {"member": "none", "note": "Its own record lists a doubt. The bond may stay as a dative one, so this is an addition across it. It's to the lowest product found. The path's own is +0.07 eV in r²SCAN+rVV10.", "r²SCAN+rVV10": -0.02, "HSE06-D3(BJ)": 0.14, "rev-vdW-DF2": 0.07, "RPBE": 0.56}], "agreement": {"margin": 0.03, "all methods but RPBE": {"on_each_member's_sign": {"agree": 0, "disagree": 0, "too_close_to_tell": 2}, "on_each_pair's_order": {"agree": 0, "disagree": 0, "too_close_to_tell": 1}}, "all methods": {"on_each_member's_sign": {"agree": 0, "disagree": 0, "too_close_to_tell": 2}, "on_each_pair's_order": {"agree": 0, "disagree": 0, "too_close_to_tell": 1}}, "HSE06-D3(BJ) against r²SCAN+rVV10": {"on_each_member's_sign": {"agree": 0, "disagree": 0, "too_close_to_tell": 2}, "on_each_pair's_order": {"agree": 0, "disagree": 0, "too_close_to_tell": 1}, "mean_difference": 0.16, "mean_absolute_difference_as_percent_of_the_mean_size": null, "mean_absolute_difference_in_changes_between_members_as_percent_of_their_mean_size": null}, "rev-vdW-DF2 against r²SCAN+rVV10": {"on_each_member's_sign": {"agree": 0, "disagree": 0, "too_close_to_tell": 2}, "on_each_pair's_order": {"agree": 0, "disagree": 0, "too_close_to_tell": 1}, "mean_difference": 0.09, "mean_absolute_difference_as_percent_of_the_mean_size": null, "mean_absolute_difference_in_changes_between_members_as_percent_of_their_mean_size": null}, "RPBE against r²SCAN+rVV10": {"on_each_member's_sign": {"agree": 0, "disagree": 0, "too_close_to_tell": 2}, "on_each_pair's_order": {"agree": 0, "disagree": 0, "too_close_to_tell": 1}, "mean_difference": 0.58, "mean_absolute_difference_as_percent_of_the_mean_size": null, "mean_absolute_difference_in_changes_between_members_as_percent_of_their_mean_size": null}}}]}